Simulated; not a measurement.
{"formula": "MoPd6Ga", "space_group": "P4/mmm", "property": "magnetocrystalline anisotropy and orbital moments", "method": {"name": "r²SCAN with spin–orbit coupling, in the projected form, by second variation, summed by tetrahedra", "program": "dft", "known_error": "On 20 ferromagnetic metals in our tests, given their measured structures and orders, it had the measured easy direction for 16 and the anisotropy constant within a factor of two for 10, but another order can reverse its sign. r²SCAN has no unique form for spins that can tilt. On 60 random magnets with small cells, in the DFT code but with smearing, older PAW data and coarser k-meshes, the spin–orbit part in its multicollinear form, which we trust less, differed from the projected form's by a median of 21%, and had the other sign for 6. In the projected form, second variation came within 10% of self-consistent runs for 56 of the 58 of those that had both."}, "notes": ["In the calculated order, spins are parallel out to 5.51 Å, and opposed in 1/3 of the Mo–Mo pairs at 7.79 Å and in half at 8.71 Å. The real crystal's pattern can be another.", "The anisotropy is for 0 K, and includes the dipolar energy. We haven't tested the orbital moments against measurements.", "An element's sites are numbered as they come in the structure.", "The remaining notes are on the crystal's structure and ground state.", "r²SCAN can give a metal moments that are too large, or that the real one lacks, and can choose the wrong order."], "values": {"anisotropy_constant_MJ_per_m3": 0.19, "anisotropy_energy_meV_per_magnetic_atom": 0.14, "easy_axis": "c", "direction_is_clear_of_the_k_point_error": true, "orbital_moments_μB": {"spins along c": {"Mo": -0.012, "Pd1": -0.008}, "spins along a": {"Mo": -0.02, "Pd1": -0.001}}}, "structure": {"cell": {"a": 3.897, "c": 7.796}, "sites": [["Mo", "1a", 0, 0, 0], ["Pd", "1c", 0.5, 0.5, 0], ["Pd", "1d", 0.5, 0.5, 0.5], ["Pd", "4i", 0, 0.5, 0.2473], ["Ga", "1b", 0, 0, 0.5]], "relaxed_in": "r²SCAN", "starting_structure": "a calculated one from the Alexandria database"}, "ground_state": {"method": "r²SCAN", "program": "dft", "energy_above_hull_meV_per_atom": 45, "magnetic_order": "antiferromagnetic"}, "notes_on_the_results": {"notes": ["Spin–orbit coupling is added to the collinear state by second variation. In r²SCAN the spin moments within atomic spheres are Mo ±0.99 μB.", "The easy axis is c. Spins at right angles to it, along a, cost 0.139 meV per magnetic atom more, so K = 0.187 MJ/m³, to within about 0.021 from the k-points and how they are summed.", "In meV per magnetic atom, the energy along a less that along c is made of +0.116 from spin–orbit coupling in second variation with smearing, +0.031 from removing the smearing and −0.009 from the dipolar fields between the atoms (without a sample's shape). Half the change in each element's spin–orbit energy is Mo −0.159, Pd +0.246, Ga +0.001. That splits what two elements cause together equally between them, and would add up to the first part if second order were exact.", "Orbital moments are means over a site's atoms, projected on orthogonalised (Löwdin) atomic orbitals, in second variation, and positive where parallel to the atom's spin.", "The dipolar part is summed over the spin density of the run without spin–orbit coupling. It leaves out each atom's field on itself, taking an atom to be all the points that lie nearest to it.", "In its projected form, r²SCAN sees the spin density only along the direction that is being tested, so a tilt of the spins away from that direction has no exchange field.", "The finest k-mesh has 1,600 points. The directions' energies are summed on it by tetrahedra, which have no smearing but converge more slowly with the k-mesh. The density, the spin and orbital moments and the elements' shares have a Gaussian smearing of 0.1 eV. The PAW data and the cutoff, of 495 eV, are the defaults of the DFT code."]}, "run_times": {"this_property": ["r²SCAN single point (16 atoms, 200 k-points, spin-polarised): 26 s on 8 vCPUs (Intel Xeon).", "NumPy and SciPy, dipolar sum over the spin density: 7 s on 8 vCPUs (Intel Xeon).", "r²SCAN single point with force-theorem magnetic anisotropy, continued from the converged state (16 atoms, 200 k-points, 1,600-point k-mesh for the non-self-consistent bands, spin-polarised): 4.1 min on 8 vCPUs (Intel Xeon).", "Together these used 37 vCPU-minutes."]}}